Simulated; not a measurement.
{"material": "amorphous SiO₂/largely crystalline HfO₂ with an oxide layer of 75% Nb and 25% Lu", "family": "dipole layers between amorphous silica and largely crystalline hafnia", "design": {"dopant": "Lu", "codopant": "Nb", "share": 75}, "added_cations_1e14_per_cm2": {"Lu": 1.81, "Nb": 5.44}, "method": "Learned potentials made this structure. NEP89 quenched the two films, and PET-MAD relaxed them, and then, with every mass set to 25 u, melted the middle of the stack at 5000 K, held it at 3200 K for 4.5 ps, cooled it to 1400 K in 9 ps and then to 100 K, and relaxed it. r²SCAN at 500 eV (PAW, Γ point, dipole correction) then relaxed it for up to 12 steps, towards 0.12 eV/Å. Atoms tagged 0 stayed where the potentials put them, and those tagged 2 moved as one body. The undoped stacks' and crystalline oxides' values were calculated beforehand in the DFT code, with the same PAW files. A threshold shift is the vacuum step of a blank, which is the same stack with a layer of HfO₂, less this stack's.", "check_against_measurements": "This method missed its check: for six elements, differences between mean shifts were 0.32 V off, where 0.25 was allowed and predicting no change gives 0.44. That supports a large change's direction, and not its size. The other quantities are unchecked. No measured shift was compared for Lu. No measured shift was compared for Nb.", "limits": "There is no silicon channel, gate metal or fixed charge, and the layer was put at the interface by hand. The potentials have no explicit long-range electrostatics. PET-MAD's energies favour large dipoles more than r²SCAN's do, so it probably exaggerates differences between layers. The slab's free faces can set its gap. The melt's height is fixed by an assumed volume for each oxide, which the added thickness mostly repeats.", "note": "This is one small glass. Its step scatters from glass to glass by 0.6 to 1.2 V, depending on the layer, so only the mean of many is a prediction. A state's shares are as the DFT code divides it among the atoms, and another division would give other shares.", "zero_of_the_shifts": "The blank only adds HfO₂ to HfO₂, which should shift nothing, yet its vacuum step lies 0.26 ± 0.05 V from that of the stack with no layer, for an unknown cause. So the zero of these shifts is unsure by about that much, and those from the blank were mostly more negative than the measured ones. This layer's mean shift is negative from the blank and positive from the stack with no layer, so the calculation doesn't show which way it moves a threshold.", "threshold_shift_of_all_cells_V": {"mean": -0.07, "standard_error": 0.066, "cells": 128, "mean_from_the_stack_with_no_layer": 0.194}, "r2SCAN": {"vacuum_step_hafnia_less_silica_eV": -1.34, "slab_gap_eV": 2.867, "highest_filled_state_shares": {"O": 0.91, "Si": 0.02, "Hf": 0.0, "Nb": 0.01, "Lu": 0.06}, "lowest_empty_state_shares": {"O": 0.3, "Si": 0.0, "Hf": 0.07, "Nb": 0.64, "Lu": 0.0}, "threshold_shift_V": 0.195, "largest_force_left_eV_per_angstrom": 0.643, "dopants": {"Lu": {"effective_coordination_number": 4.82, "oxygen_bond_angstrom": 2.16, "share_of_its_oxygens_on_Si": 0.45, "share_of_its_oxygens_on_Hf": 0.27}, "Nb": {"effective_coordination_number": 4.24, "oxygen_bond_angstrom": 1.898, "share_of_its_oxygens_on_Si": 0.31, "share_of_its_oxygens_on_Hf": 0.5}}, "Si_O_Si_bridges": 41, "oxygens_on_one_Si": 14, "O_O_bonds": 0}, "structure_from_the_learned_potentials": {"cell_angstrom": [10.5, 10.5, 29.0], "elements": "O O O O O O O O O Si O O Si Si O Si Si Si O O O O O O O Si O O O O O Si O O O O O O O O O O Si Si Si O Si O O O Si O O O Si Si O O Si Si Si O Si O Si Si O O Si O Si Si O Hf O O Hf Hf Hf O O Hf Hf O O O O Hf O O O O Hf Hf Hf Hf Hf O O O O Hf Hf O O O Hf O Hf O O O Hf Hf O O Hf O O Hf O Hf O O O Hf Hf O O O O O O Hf O O O O O O O O O O O O Nb O O O O O O O Nb O O O O O Nb Lu Nb Nb Nb O Lu O O O", "tags": "01101110110101000101001000100111001000011100110111111101000100000100111121112212122111121122111111222112222212221121222222121221111122122212111111111111111111111111111111", "positions_angstrom": [[2.528, 2.356, 7.56], [5.895, 9.694, 10.155], [5.721, 1.104, 12.226], [9.384, 2.866, 5.287], [0.019, 1.674, 12.245], [0.343, 4.06, 13.324], [9.438, 8.026, 16.998], [5.701, 1.542, 7.945], [3.171, 4.424, 14.492], [2.711, 6.956, 9.54], [9.777, 0.232, 5.556], [1.522, 6.1, 10.277], [1.121, 2.605, 8.334], [6.646, 0.316, 11.141], [4.651, 5.591, 5.017], [5.046, 5.304, 8.171], [5.757, 1.38, 6.332], [9.414, 9.291, 9.535], [10.267, 6.33, 7.372], [6.948, 1.638, 10.145], [6.161, 8.542, 7.674], [0.676, 4.146, 8.177], [3.596, 10.483, 11.827], [8.3, 8.687, 6.005], [2.06, 7.514, 8.158], [2.782, 2.344, 5.941], [1.28, 10.169, 11.024], [6.246, 7.569, 5.231], [6.214, 5.723, 7.139], [8.038, 8.551, 9.732], [10.485, 8.137, 9.91], [10.483, 6.603, 10.416], [2.756, 3.814, 5.253], [6.211, 10.37, 5.858], [4.337, 2.056, 10.228], [10.495, 1.789, 7.492], [9.468, 9.701, 8.011], [2.093, 6.323, 5.848], [4.251, 1.66, 5.719], [3.529, 2.471, 12.773], [1.028, 2.036, 9.847], [6.23, 6.866, 9.707], [6.706, 8.83, 6.177], [8.045, 3.649, 5.873], [4.228, 1.462, 11.757], [5.133, 2.71, 14.896], [3.29, 5.213, 5.836], [3.283, 6.978, 15.742], [9.5, 0.218, 10.306], [4.043, 6.074, 9.33], [0.098, 2.461, 13.64], [5.704, 4.01, 9.08], [1.833, 8.488, 18.192], [10.063, 6.648, 11.982], [1.117, 7.121, 6.886], [4.293, 3.598, 13.725], [1.428, 1.684, 5.292], [7.371, 4.934, 5.045], [9.78, 4.975, 8.138], [0.337, 0.95, 10.854], [6.162, 5.963, 5.534], [6.855, 2.518, 5.896], [9.676, 9.382, 6.44], [8.59, 4.231, 7.313], [10.389, 1.69, 5.86], [6.494, 8.391, 9.303], [3.717, 4.89, 7.366], [0.492, 8.458, 6.195], [2.538, 9.34, 11.549], [9.476, 5.541, 9.643], [5.683, 2.348, 9.342], [4.85, 7.6, 15.936], [3.496, 9.18, 23.983], [3.365, 4.214, 18.787], [0.012, 5.71, 20.27], [3.625, 2.764, 20.126], [1.747, 2.779, 23.553], [1.747, 8.028, 23.55], [10.42, 4.534, 18.552], [6.998, 6.739, 23.919], [6.136, 0.037, 14.846], [3.496, 5.364, 22.452], [5.247, 8.027, 23.551], [7.528, 4.239, 16.918], [10.42, 4.178, 16.557], [6.959, 5.5, 20.278], [6.162, 6.703, 16.224], [0.0, 0.114, 22.452], [7.241, 1.635, 16.727], [3.661, 8.108, 19.846], [10.494, 3.93, 23.976], [5.246, 9.494, 22.163], [1.859, 1.564, 19.938], [5.322, 1.607, 19.744], [5.341, 6.975, 19.896], [8.137, 6.69, 16.297], [9.001, 2.542, 16.467], [3.543, 0.254, 20.269], [10.498, 6.74, 23.919], [3.498, 1.49, 23.925], [1.747, 4.243, 22.161], [3.544, 9.62, 18.439], [10.498, 9.482, 17.708], [8.749, 9.498, 22.159], [1.749, 1.517, 21.971], [8.75, 6.769, 21.965], [8.747, 2.777, 23.546], [10.498, 9.181, 23.977], [8.642, 1.275, 19.78], [6.994, 3.928, 23.972], [5.244, 1.515, 21.965], [6.998, 1.488, 23.916], [8.73, 7.157, 19.882], [1.74, 7.096, 19.704], [5.247, 6.766, 21.968], [6.691, 7.317, 12.583], [5.245, 2.778, 23.546], [8.746, 4.246, 22.158], [8.752, 1.518, 21.963], [10.496, 5.363, 22.451], [1.749, 6.765, 21.968], [6.997, 0.112, 22.45], [0.003, 1.122, 16.706], [3.497, 3.931, 23.979], [10.391, 8.229, 19.649], [6.996, 5.363, 22.451], [3.497, 0.113, 22.456], [3.505, 0.611, 15.936], [6.967, 8.023, 19.596], [7.025, 2.829, 19.74], [1.384, 3.375, 19.308], [4.677, 8.531, 17.232], [1.75, 9.492, 22.159], [8.748, 8.03, 23.547], [6.9, 0.376, 20.37], [3.497, 6.738, 23.923], [10.497, 1.489, 23.923], [5.244, 4.244, 22.156], [0.065, 0.686, 20.357], [6.997, 9.179, 23.976], [3.342, 5.588, 20.311], [1.988, 0.555, 18.158], [1.78, 5.659, 18.127], [5.144, 3.183, 18.187], [0.813, 6.738, 14.758], [5.114, 5.573, 18.448], [1.938, 1.517, 16.292], [7.533, 9.968, 12.23], [5.195, 4.493, 12.754], [5.018, 0.575, 18.035], [9.289, 2.873, 18.611], [1.229, 9.422, 15.774], [9.232, 2.43, 14.489], [3.053, 8.228, 10.5], [1.977, 8.104, 14.772], [8.111, 4.617, 12.057], [7.947, 8.285, 14.854], [8.67, 5.651, 14.718], [2.567, 3.164, 16.965], [4.998, 8.31, 14.481], [9.404, 5.27, 13.089], [6.3, 5.614, 11.444], [6.746, 8.817, 13.638], [5.543, 1.234, 16.007], [6.69, 4.32, 18.554], [8.689, 5.879, 18.309], [1.815, 5.07, 15.811], [1.359, 1.984, 14.543], [2.19, 8.614, 12.973], [8.921, 10.399, 18.465]]}, "structure_after_r2SCAN": {"cell_angstrom": [10.5, 10.5, 29.0], "elements": "O O O O O O O O O Si O O Si Si O Si Si Si O O O O O O O Si O O O O O Si O O O O O O O O O O Si Si Si O Si O O O Si O O O Si Si O O Si Si Si O Si O Si Si O O Si O Si Si O Hf O O Hf Hf Hf O O Hf Hf O O O O Hf O O O O Hf Hf Hf Hf Hf O O O O Hf Hf O O O Hf O Hf O O O Hf Hf O O Hf O O Hf O Hf O O O Hf Hf O O O O O O Hf O O O O O O O O O O O O Nb O O O O O O O Nb O O O O O Nb Lu Nb Nb Nb O Lu O O O", "tags": "01101110110101000101001000100111001000011100110111111101000100000100111121112212122111121122111111222112222212221121222222121221111122122212111111111111111111111111111111", "positions_angstrom": [[2.528, 2.356, 7.56], [5.88, 9.771, 10.083], [5.661, 1.231, 12.202], [9.384, 2.866, 5.287], [0.012, 1.373, 12.27], [-0.208, 3.924, 12.684], [9.174, 8.029, 16.639], [5.701, 1.542, 7.945], [2.728, 4.475, 14.254], [2.668, 6.916, 9.547], [9.777, 0.232, 5.556], [1.475, 6.1, 10.302], [1.121, 2.605, 8.334], [6.565, 0.373, 11.126], [4.651, 5.591, 5.017], [5.046, 5.304, 8.171], [5.757, 1.38, 6.332], [9.38, 9.257, 9.519], [10.267, 6.33, 7.372], [6.935, 1.678, 10.145], [6.161, 8.542, 7.674], [0.676, 4.146, 8.177], [3.685, 10.427, 11.742], [8.3, 8.687, 6.005], [2.06, 7.514, 8.158], [2.782, 2.344, 5.941], [1.397, 10.172, 10.746], [6.246, 7.569, 5.231], [6.214, 5.723, 7.139], [8.003, 8.522, 9.745], [10.467, 8.113, 9.852], [10.437, 6.604, 10.401], [2.756, 3.814, 5.253], [6.211, 10.37, 5.858], [4.304, 2.082, 10.185], [10.495, 1.789, 7.492], [9.468, 9.701, 8.011], [2.093, 6.323, 5.848], [4.251, 1.66, 5.719], [3.276, 2.374, 12.693], [0.962, 2.067, 9.855], [6.103, 6.922, 9.575], [6.706, 8.83, 6.177], [8.045, 3.649, 5.873], [4.149, 1.476, 11.7], [4.754, 2.835, 14.849], [3.29, 5.213, 5.836], [3.017, 6.831, 16.013], [9.476, 0.16, 10.315], [3.968, 5.93, 9.444], [-0.211, 2.461, 13.421], [5.679, 4.004, 9.022], [1.525, 8.565, 18.063], [9.908, 6.687, 11.926], [1.117, 7.121, 6.886], [3.894, 3.608, 13.623], [1.428, 1.684, 5.292], [7.371, 4.934, 5.045], [9.78, 4.975, 8.138], [0.348, 0.878, 10.79], [6.162, 5.963, 5.534], [6.855, 2.518, 5.896], [9.676, 9.382, 6.44], [8.59, 4.231, 7.313], [10.389, 1.69, 5.86], [6.461, 8.443, 9.278], [3.717, 4.89, 7.366], [0.492, 8.458, 6.195], [2.562, 9.336, 11.456], [9.463, 5.511, 9.643], [5.67, 2.374, 9.324], [4.493, 7.517, 16.178], [3.14, 9.311, 23.781], [3.038, 4.298, 18.579], [-0.377, 5.8, 20.103], [3.286, 2.869, 19.909], [1.391, 2.91, 23.35], [1.391, 8.159, 23.348], [10.068, 4.626, 18.388], [6.642, 6.87, 23.717], [5.719, 0.13, 14.792], [3.14, 5.496, 22.25], [4.891, 8.159, 23.349], [7.23, 4.358, 16.66], [10.043, 4.306, 16.382], [6.611, 5.62, 20.046], [5.887, 6.713, 16.139], [-0.356, 0.246, 22.25], [6.927, 1.761, 16.594], [3.216, 8.25, 19.881], [10.138, 4.061, 23.774], [4.889, 9.626, 21.961], [1.493, 1.679, 19.744], [4.991, 1.722, 19.55], [4.924, 7.126, 19.619], [7.867, 6.64, 16.066], [8.701, 2.644, 16.243], [3.196, 0.384, 20.096], [10.142, 6.872, 23.717], [3.142, 1.621, 23.723], [1.391, 4.375, 21.959], [3.184, 9.685, 18.407], [10.183, 9.476, 17.457], [8.393, 9.63, 21.957], [1.393, 1.648, 21.769], [8.394, 6.901, 21.763], [8.391, 2.908, 23.343], [10.142, 9.313, 23.775], [8.328, 1.309, 19.522], [6.638, 4.059, 23.77], [4.887, 1.647, 21.763], [6.642, 1.62, 23.714], [8.322, 7.233, 19.71], [1.37, 7.161, 19.554], [4.891, 6.898, 21.765], [5.511, 7.714, 12.55], [4.889, 2.909, 23.344], [8.39, 4.378, 21.956], [8.396, 1.65, 21.761], [10.14, 5.495, 22.248], [1.393, 6.897, 21.765], [6.641, 0.243, 22.248], [-0.31, 1.199, 16.484], [3.141, 4.062, 23.776], [9.994, 8.276, 19.354], [6.64, 5.495, 22.248], [3.141, 0.244, 22.254], [3.204, 0.768, 15.78], [6.602, 8.154, 19.538], [6.699, 2.946, 19.534], [1.009, 3.475, 19.169], [4.477, 8.265, 17.642], [1.394, 9.624, 21.957], [8.392, 8.162, 23.345], [6.563, 0.502, 20.154], [3.14, 6.87, 23.72], [10.141, 1.62, 23.72], [4.888, 4.376, 21.954], [-0.287, 0.764, 20.157], [6.641, 9.311, 23.774], [3.003, 5.71, 20.09], [1.67, 0.642, 17.996], [1.372, 5.736, 17.998], [4.837, 3.211, 17.945], [0.867, 6.907, 14.601], [4.788, 5.578, 18.276], [1.612, 1.62, 16.135], [7.312, 9.953, 12.262], [4.822, 4.47, 12.669], [4.687, 0.585, 17.884], [8.949, 2.936, 18.396], [1.161, 9.512, 15.654], [8.908, 2.434, 14.258], [3.106, 8.165, 10.482], [2.071, 8.24, 14.714], [7.456, 5.046, 11.796], [7.378, 8.222, 14.626], [8.522, 5.702, 14.456], [2.223, 3.264, 16.842], [4.277, 8.509, 14.872], [8.965, 5.276, 12.733], [5.527, 5.935, 11.409], [6.188, 9.064, 13.62], [5.185, 1.39, 15.974], [6.4, 4.418, 18.346], [8.312, 5.96, 18.121], [1.503, 5.197, 15.684], [1.027, 2.288, 14.457], [2.121, 8.722, 12.884], [8.613, 10.426, 18.208]]}, "run_times": ["melt and quench of 2 cells with the learned potential PET-MAD, 64 runs (170 atoms): 2,197 to 5,024 s each on 4 vCPUs (AMD EPYC, Intel Xeon).", "r²SCAN relaxation, 128 runs (170 atoms): 110 to 1,292 s each on 16 vCPUs (AMD EPYC, Intel Xeon).", "HSE06 single point, 4 runs (170 atoms): 473 to 808 s each on 16 vCPUs (AMD EPYC, Intel Xeon)."]}